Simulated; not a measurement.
{"material": "SrZr₀.₂₅Hf₀.₇₅O₃/LaGa₀.₅Sc₀.₅O₃ on KNbO₃(001)", "family": "junctions of perovskite oxides", "design": {"substrate": "KNbO3", "face": "001", "first": "SrZr0.25Hf0.75O3", "second": "LaGa0.5Sc0.5O3"}, "junction": "SrZr₀.₂₅Hf₀.₇₅O₃/LaGa₀.₅Sc₀.₅O₃ on KNbO₃(001)", "structure": "perovskite", "substrate": "KNbO₃", "face": "(001)", "method": {"program": "dft", "version": "0.2.0 for most permittivities and relaxations of superlattices", "settings": "PAW at 520 eV. Each layer is relaxed in r²SCAN as a strained bulk crystal. Its band edges are those of a dielectric-dependent hybrid, which is PBE0 with its share of exact exchange set once to the inverse of the layer's electronic permittivity in r²SCAN. r²SCAN adds the shifts from a finer k-mesh and from spin–orbit coupling. The potentials at the atoms of an r²SCAN superlattice line up the two layers, whose middles are held while the interfaces relax, and the barriers are the mean of its two interfaces'."}, "check_against_measurements": {"summary": "The barrier for holes was compared with five measured junctions (Schafranek et al., 2011; Treske et al., 2015; Baniecki et al., 2017; Kim et al., 2019; Hoffmann et al., 2026), which are too few for a verdict. Two of the five are photoemission values that their authors think 0.3 and 0.4 eV too small, and two more junctions were left out since laboratories disagree. Its mean error was 0.58 eV in a value, more than the measured values' mean size of 0.34 eV, and 0.43 eV in a change between two junctions, which beats predicting no change (0.73 eV) only through one of the five. Two barriers calculated as 1.1 eV were measured as 0.16 and 0.30 eV, and one calculated as −0.54 eV as 0.15 eV. HSE06, which hadn't been chosen beforehand, did better on the same five, with 0.37 eV in a value and 0.16 eV in a change. The barrier for electrons did worse than predicting no change, with a mean error of 1.2 eV on six junctions, whose values were derived from valence offsets and gaps, or from tunnelling fits that their authors call underestimates (Kim et al., 2017 and 2019; Cho et al., 2021). Alloys and the gaps are unchecked.", "properties": {"barrier for holes": {"bar": "missed, with too few cases, an error in a change of 0.43 eV, against a bar of 0.35 and 0.73 for predicting no change, and an error in a value of 0.58 eV, against a bar of 0.17", "least_change_taken_as_resolved": "0.75 eV"}}, "failed": {"barrier for electrons": "an error in a change of 0.83 eV, against a bar of 0.13 and 0.27 for predicting no change"}}, "warnings": "An alloy is one small ordered cell, the interfaces are undoped, and the atoms don't vibrate. Whether a layer could be grown, or would relax its strain, separate or take another structure, is untested. Each bulk layer keeps a centre of inversion, so a ferroelectric is calculated unpolarised. The superlattice's free planes can polarise. In five junctions with a titanate, barring their moves in the plane changed the r²SCAN line-up by up to 0.05 eV. Relaxed in the DFT code's r²SCAN, eleven alloys' lattice constants lay from 0.1% below to 0.8% above the interpolated ones, so an alloy's strains can be out by that much. Two B cations in equal amounts are in rock-salt order, whose gap may be far from a random alloy's. The layers share an AO plane at one interface and a BO₂ plane at the other, and the barriers are the mean of the two. Those planes leave no charge even where the cations' valences differ, so any electron gas is left out.", "definitions": "The barrier for electrons is the second layer's conduction edge less the first's, and that for holes is the first's valence edge less the second's. Of the four methods, the last is the result, and the only one that the check against measurements speaks of. The substrate only sets the lattice in the plane. Strain is positive under tension, against a lattice that in an alloy is interpolated linearly between calculated ones.", "barriers_from_the_first_layer_into_the_second_eV": {"r²SCAN": {"electrons": 0.585, "holes": -0.342}, "HSE06": {"electrons": 0.853, "holes": -0.385}, "dielectric-dependent hybrid": {"electrons": 0.743, "holes": -0.527}, "that hybrid with spin–orbit coupling": {"electrons": 0.808, "holes": -0.478}}, "calculated_alignment": "staggered (type II)", "layers": [{"material": "SrZr₀.₂₅Hf₀.₇₅O₃", "is_an_ordered_model_of_an_alloy": true, "strains_along_the_cell_vectors_in_the_plane_percent": [-2.35, -2.35], "principal_strains_in_the_plane_percent": [-2.35, -2.35], "strain_along_the_growth_percent": 2.41, "mean_bonds_A": {"Zr–O": 2.08, "Hf–O": 2.067}, "mean_B_O_B_angles_degrees": {"in the plane": 152.6, "across the plane": 175.0}, "electronic_permittivity_r2scan": 4.14, "share_of_exact_exchange": 0.241, "orbitals_of_the_edges_r2scan": {"valence": {"O 2p": 0.981, "Hf 5p": 0.008, "Hf 4f": 0.009}, "conduction": {"O 2p": 0.036, "Zr 4d": 0.336, "Hf 5d": 0.623}}, "gap_eV": {"r²SCAN": 4.557, "HSE06": 5.629, "dielectric-dependent hybrid": 6.292, "that hybrid with spin–orbit coupling": 6.178}, "structure_before_relaxing_A": {"symbols": ["O", "O", "O", "O", "O", "O", "O", "O", "O", "O", "O", "O", "Zr", "Hf", "Hf", "Hf", "Sr", "Sr", "Sr", "Sr"], "cell": [[5.652, 0.0, 0.0], [0.0, 5.652, 0.0], [0.0, 0.0, 8.302607]], "positions": [[1.2717, 1.5543, -0.207577], [4.0977, 1.2717, 0.207577], [1.5543, 4.3803, -0.207577], [4.3803, 4.0977, 0.207577], [0.282584, 0.0, 2.075652], [2.543416, 2.826, 2.075652], [1.5543, 1.2717, 4.358881], [4.3803, 1.5543, 3.943727], [1.2717, 4.0977, 4.358881], [4.0977, 4.3803, 3.943727], [-0.282584, 0.0, 6.226956], [3.108584, 2.826, 6.226956], [0.0, 0.0, 0.0], [2.826, 2.826, 0.0], [0.0, 0.0, 4.151304], [2.826, 2.826, 4.151304], [2.826, 0.0, 2.075652], [0.0, 2.826, 2.075652], [2.826, 0.0, 6.226956], [0.0, 2.826, 6.226956]]}, "structure_after_relaxing_A": {"symbols": ["O", "O", "O", "O", "O", "O", "O", "O", "O", "O", "O", "O", "Zr", "Hf", "Hf", "Hf", "Sr", "Sr", "Sr", "Sr"], "cell": [[5.652, 0.0, 0.0], [0.0, 5.652, 0.0], [0.001101, -0.014178, 8.382256]], "positions": [[1.070282, 1.752927, 8.325301], [3.884919, 1.069142, 0.057708], [1.768182, 4.56868, 8.324548], [4.58282, 3.884894, 0.056955], [0.093508, -0.005134, 2.105037], [2.735249, 2.823744, 2.096157], [1.747797, 1.072388, 4.247929], [4.573044, 1.740178, 4.132852], [1.080057, 3.897643, 4.249405], [3.905304, 4.565433, 4.134327], [5.559593, -0.009044, 6.277219], [2.917852, 2.814077, 6.286099], [-0.0, 0.0, 0.0], [2.826, 2.826, 0.0], [0.000551, -0.007089, 4.191128], [2.826551, 2.818911, 4.191128], [2.806417, -0.003982, 2.101052], [0.019993, 2.822945, 2.101043], [2.846684, -0.010196, 6.281204], [-0.018892, 2.814877, 6.281213]]}}, {"material": "LaGa₀.₅Sc₀.₅O₃", "is_an_ordered_model_of_an_alloy": true, "strains_along_the_cell_vectors_in_the_plane_percent": [0.55, 0.55], "principal_strains_in_the_plane_percent": [0.55, 0.55], "strain_along_the_growth_percent": -0.51, "mean_bonds_A": {"Ga–O": 2.0, "Sc–O": 2.091}, "mean_B_O_B_angles_degrees": {"in the plane": 154.3, "across the plane": 152.2}, "electronic_permittivity_r2scan": 4.63, "share_of_exact_exchange": 0.216, "orbitals_of_the_edges_r2scan": {"valence": {"O 2p": 0.958, "Ga 3d": 0.007, "La 5p": 0.021, "La 5d": 0.009}, "conduction": {"O 2s": 0.021, "O 2p": 0.038, "Ga 4p": 0.016, "Sc 3d": 0.347, "La 5d": 0.244, "La 4f": 0.332}}, "gap_eV": {"r²SCAN": 4.8, "HSE06": 6.098, "dielectric-dependent hybrid": 6.508, "that hybrid with spin–orbit coupling": 6.508}, "structure_before_relaxing_A": {"symbols": ["O", "O", "O", "O", "O", "O", "O", "O", "O", "O", "O", "O", "Ga", "Sc", "Sc", "Ga", "La", "La", "La", "La"], "cell": [[5.652, 0.0, 0.0], [0.0, 5.652, 0.0], [0.0, 0.0, 7.922812]], "positions": [[1.2717, 1.5543, -0.198078], [4.0977, 1.2717, 0.198078], [1.5543, 4.3803, -0.198078], [4.3803, 4.0977, 0.198078], [0.28259, 0.0, 1.980703], [2.54341, 2.826, 1.980703], [1.2717, 1.5543, 4.159484], [4.0977, 1.2717, 3.763328], [1.5543, 4.3803, 4.159484], [4.3803, 4.0977, 3.763328], [-0.28259, 0.0, 5.942109], [3.10859, 2.826, 5.942109], [0.0, 0.0, 0.0], [2.826, 2.826, 0.0], [0.0, 0.0, 3.961406], [2.826, 2.826, 3.961406], [2.826, 0.0, 1.980703], [0.0, 2.826, 1.980703], [2.826, 0.0, 5.942109], [0.0, 2.826, 5.942109]]}, "structure_after_relaxing_A": {"symbols": ["O", "O", "O", "O", "O", "O", "O", "O", "O", "O", "O", "O", "Ga", "Sc", "Sc", "Ga", "La", "La", "La", "La"], "cell": [[5.652, 0.0, 0.0], [0.0, 5.652, 0.0], [0.025959, 0.0, 7.908854]], "positions": [[1.201829, 1.591497, 7.554755], [4.076664, 1.180727, 0.352967], [1.601294, 4.471273, 7.555887], [4.476129, 4.060503, 0.354099], [0.482135, 0.111336, 1.926973], [2.356844, 2.937336, 2.027454], [1.263644, 1.645273, 4.307395], [4.01485, 1.234503, 3.600328], [1.663109, 4.417497, 4.308527], [4.414315, 4.006727, 3.60146], [5.195823, -0.111336, 5.981882], [3.321115, 2.714664, 5.8814], [-0.0, -0.0, -0.0], [2.826, 2.826, -0.0], [0.012979, -0.0, 3.954427], [2.838979, 2.826, 3.954427], [2.876157, -0.190897, 1.984737], [-0.037178, 2.635103, 1.96969], [2.801801, 0.190897, 5.924117], [0.063137, 3.016897, 5.939164]]}}], "superlattice": {"thicknesses_A": {"LaGa₀.₅Sc₀.₅O₃": 21.7, "SrZr₀.₂₅Hf₀.₇₅O₃": 27.2}, "atoms_held": [1, 3, 6, 8, 11, 14, 17, 20, 23, 26, 29, 31, 34, 36, 39, 42, 45, 48, 51, 53, 56, 59, 63, 66, 70, 73, 76, 79, 82, 85, 89, 92, 95, 98, 102, 105, 108, 111, 115, 118], "structure_before_relaxing_A": {"symbols": ["O", "O", "O", "O", "O", "O", "O", "O", "O", "O", "O", "O", "O", "O", "O", "O", "O", "O", "O", "O", "O", "O", "O", "O", "O", "O", "O", "O", "O", "O", "O", "O", "O", "Ga", "Ga", "Ga", "Sc", "Sc", "Sc", "Sc", "Sc", "Ga", "Ga", "Ga", "La", "La", "La", "La", "La", "La", "La", "La", "La", "La", "La", "O", "O", "O", "O", "O", "O", "O", "O", "O", "O", "O", "O", "O", "O", "O", "O", "O", "O", "O", "O", "O", "O", "O", "O", "O", "O", "O", "O", "O", "O", "O", "O", "O", "O", "O", "O", "O", "O", "O", "Zr", "Zr", "Zr", "Hf", "Hf", "Hf", "Hf", "Hf", "Hf", "Hf", "Hf", "Hf", "Hf", "Sr", "Sr", "Sr", "Sr", "Sr", "Sr", "Sr", "Sr", "Sr", "Sr", "Sr", "Sr", "Sr"], "cell": [[5.652, 0.0, 0.0], [0.0, 5.652, 0.0], [0.074966, -0.046078, 48.99168]], "positions": [[1.250836, 1.545418, 48.637581], [1.201829, 1.591497, 7.554755], [1.227788, 1.591497, 15.463609], [4.102623, 1.180727, 8.261821], [4.128582, 1.180727, 16.170675], [1.650301, 4.425195, 48.638713], [1.601294, 4.471273, 7.555887], [1.627253, 4.471273, 15.464741], [4.502088, 4.060503, 8.262953], [4.528047, 4.060503, 16.171807], [0.482135, 0.111336, 1.926973], [0.508094, 0.111336, 9.835827], [0.534053, 0.111336, 17.744681], [2.356844, 2.937336, 2.027454], [2.382803, 2.937336, 9.936308], [2.408762, 2.937336, 17.845162], [1.263644, 1.645273, 4.307395], [1.289603, 1.645273, 12.216249], [1.315562, 1.645273, 20.125103], [4.01485, 1.234503, 3.600328], [4.040809, 1.234503, 11.509182], [4.066768, 1.234503, 19.418036], [1.663109, 4.417497, 4.308527], [1.689068, 4.417497, 12.217381], [1.715027, 4.417497, 20.126235], [4.414315, 4.006727, 3.60146], [4.440274, 4.006727, 11.510314], [4.466233, 4.006727, 19.419168], [5.195823, 5.540664, 5.981882], [5.221782, 5.540664, 13.890736], [3.321115, 2.714664, 5.8814], [3.347074, 2.714664, 13.790254], [3.373033, 2.714664, 21.699108], [0.0, -0.0, -0.0], [0.025959, -0.0, 7.908854], [0.051918, -0.0, 15.817708], [2.851959, 2.826, 7.908854], [2.877918, 2.826, 15.817708], [0.012979, -0.0, 3.954427], [0.038938, -0.0, 11.863281], [0.064897, 0.0, 19.772135], [2.838979, 2.826, 3.954427], [2.864938, 2.826, 11.863281], [2.890897, 2.826, 19.772135], [2.876157, 5.461103, 1.984737], [2.902116, 5.461103, 9.893591], [2.928075, 5.461103, 17.802445], [5.614822, 2.635103, 1.96969], [5.640781, 2.635103, 9.878544], [5.66674, 2.635103, 17.787398], [2.801801, 0.190897, 5.924117], [2.82776, 0.190897, 13.832971], [0.063137, 3.016897, 5.939164], [0.089096, 3.016897, 13.848018], [0.115055, 3.016897, 21.756872], [1.140843, 1.763561, 23.787957], [1.141944, 1.749383, 32.170213], [1.143045, 1.735205, 40.552469], [3.956581, 1.065598, 23.90262], [3.957682, 1.05142, 32.284876], [3.958783, 1.037242, 40.667132], [3.884919, 1.069142, 0.057708], [1.838743, 4.579314, 23.787204], [1.839844, 4.565136, 32.16946], [1.840945, 4.550958, 40.551716], [4.654482, 3.88135, 23.901867], [4.655583, 3.867172, 32.284123], [4.656684, 3.852994, 40.666379], [4.58282, 3.884894, 0.056955], [0.16517, -0.008678, 25.949949], [0.166271, -0.022856, 34.332205], [0.167372, -0.037034, 42.714461], [2.806911, 2.8202, 25.941069], [2.808012, 2.806022, 34.323325], [2.809113, 2.791844, 42.705581], [1.819459, 1.068844, 28.092841], [1.82056, 1.054666, 36.475097], [1.821661, 1.040488, 44.857353], [4.644706, 1.736634, 27.977764], [4.645807, 1.722456, 36.36002], [4.646908, 1.708278, 44.742276], [1.151719, 3.894099, 28.094317], [1.15282, 3.879921, 36.476573], [1.153921, 3.865743, 44.858829], [3.976966, 4.561889, 27.979239], [3.978067, 4.547711, 36.361495], [3.979168, 4.533533, 44.743751], [5.630154, 0.00159, 21.739875], [5.631255, -0.012588, 30.122131], [5.632356, -0.026766, 38.504387], [5.633457, -0.040944, 46.886643], [2.989514, 2.810533, 30.131011], [2.990615, 2.796355, 38.513267], [2.991716, 2.782177, 46.895523], [0.071662, -0.003544, 23.844912], [0.072763, -0.017722, 32.227168], [0.073864, -0.0319, 40.609424], [2.897662, 2.822456, 23.844912], [2.898763, 2.808278, 32.227168], [2.899864, 2.7941, 40.609424], [2.826, 2.826, -0.0], [0.072213, -0.010633, 28.03604], [0.073314, -0.024811, 36.418296], [0.074415, -0.038989, 44.800552], [2.898213, 2.815367, 28.03604], [2.899314, 2.801189, 36.418296], [2.900415, 2.787011, 44.800552], [2.878079, -0.007526, 25.945964], [2.87918, -0.021704, 34.32822], [2.880281, -0.035882, 42.710476], [0.091655, 2.819401, 25.945955], [0.092756, 2.805223, 34.328211], [0.093857, 2.791045, 42.710467], [2.917245, 0.000438, 21.74386], [2.918346, -0.01374, 30.126116], [2.919447, -0.027918, 38.508372], [2.920548, -0.042096, 46.890628], [0.05277, 2.811333, 30.126125], [5.705871, 2.797155, 38.508381], [5.706972, 2.782977, 46.890637]]}, "structure_after_relaxing_A": {"symbols": ["O", "O", "O", "O", "O", "O", "O", "O", "O", "O", "O", "O", "O", "O", "O", "O", "O", "O", "O", "O", "O", "O", "O", "O", "O", "O", "O", "O", "O", "O", "O", "O", "O", "Ga", "Ga", "Ga", "Sc", "Sc", "Sc", "Sc", "Sc", "Ga", "Ga", "Ga", "La", "La", "La", "La", "La", "La", "La", "La", "La", "La", "La", "O", "O", "O", "O", "O", "O", "O", "O", "O", "O", "O", "O", "O", "O", "O", "O", "O", "O", "O", "O", "O", "O", "O", "O", "O", "O", "O", "O", "O", "O", "O", "O", "O", "O", "O", "O", "O", "O", "O", "Zr", "Zr", "Zr", "Hf", "Hf", "Hf", "Hf", "Hf", "Hf", "Hf", "Hf", "Hf", "Hf", "Sr", "Sr", "Sr", "Sr", "Sr", "Sr", "Sr", "Sr", "Sr", "Sr", "Sr", "Sr", "Sr"], "cell": [[5.652, 0.0, 0.0], [0.0, 5.652, 0.0], [0.074966, -0.046078, 48.99168]], "positions": [[1.268691, 1.526999, 48.737372], [1.201829, 1.591497, 7.554755], [1.221041, 1.597826, 15.459005], [4.102623, 1.180727, 8.261821], [4.122251, 1.175311, 16.17457], [1.660505, 4.397469, 48.750991], [1.601294, 4.471273, 7.555887], [1.629317, 4.477516, 15.465778], [4.502088, 4.060503, 8.262953], [4.529796, 4.062306, 16.177721], [0.437222, 0.095822, 1.908956], [0.508094, 0.111336, 9.835827], [0.528447, 0.115939, 17.739934], [2.400017, 2.903747, 1.987515], [2.382803, 2.937336, 9.936308], [2.419727, 2.921382, 17.83223], [1.254053, 1.654651, 4.273588], [1.289603, 1.645273, 12.216249], [1.299162, 1.647112, 20.095758], [3.999835, 1.221995, 3.580811], [4.040809, 1.234503, 11.509182], [4.087874, 1.274776, 19.456248], [1.677297, 4.420565, 4.267038], [1.689068, 4.417497, 12.217381], [1.64817, 4.35017, 20.069431], [4.419654, 3.987645, 3.576346], [4.440274, 4.006727, 11.510314], [4.435266, 4.018391, 19.457065], [5.197165, 5.534043, 5.968769], [5.221782, 5.540664, 13.890736], [3.319103, 2.710176, 5.871908], [3.347074, 2.714664, 13.790254], [3.309472, 2.773612, 21.785762], [0.032122, -0.025175, -0.088743], [0.025959, 0.0, 7.908854], [0.049474, 0.004249, 15.817367], [2.851959, 2.826, 7.908854], [2.878279, 2.827801, 15.820575], [0.003195, -0.004095, 3.926683], [0.038938, 0.0, 11.863281], [0.079521, -0.001717, 19.761798], [2.849181, 2.822628, 3.943898], [2.864938, 2.826, 11.863281], [2.862364, 2.8208, 19.775476], [2.84946, 5.474058, 1.945283], [2.902116, 5.461103, 9.893591], [2.927749, 5.469908, 17.822389], [5.619196, 2.634878, 1.929045], [5.640781, 2.635103, 9.878544], [5.671095, 2.64775, 17.795762], [2.799767, 0.189018, 5.912815], [2.82776, 0.190897, 13.832971], [0.065755, 3.015924, 5.929379], [0.089096, 3.016897, 13.848018], [0.078183, 3.001769, 21.66071], [1.161217, 1.759216, 23.54433], [1.141944, 1.749383, 32.170213], [1.139473, 1.740807, 40.542982], [3.966188, 1.087835, 24.069869], [3.957682, 1.05142, 32.284876], [3.96263, 1.045091, 40.685645], [4.09648, 1.20718, 0.269076], [1.791836, 4.541414, 23.651993], [1.839844, 4.565136, 32.16946], [1.841668, 4.554548, 40.545173], [4.660042, 3.887307, 24.049513], [4.655583, 3.867172, 32.284123], [4.648663, 3.862295, 40.689514], [4.435816, 4.07766, 0.274229], [0.300208, 0.037549, 25.955262], [0.166271, -0.022856, 34.332205], [0.224345, -0.044813, 42.74146], [2.674988, 2.825278, 25.93622], [2.808012, 2.806022, 34.323325], [2.755159, 2.775382, 42.712382], [1.824557, 1.060876, 28.152226], [1.82056, 1.054666, 36.475097], [1.799449, 1.074617, 44.956786], [4.624264, 1.709593, 27.939676], [4.645807, 1.722456, 36.36002], [4.652221, 1.715819, 44.692247], [1.15264, 3.889279, 28.137159], [1.15282, 3.879921, 36.476573], [1.187957, 3.898529, 44.947993], [4.00638, 4.528749, 27.920542], [3.978067, 4.547711, 36.361495], [3.980961, 4.538323, 44.684138], [5.370136, -0.144382, 21.818353], [5.598475, -0.006533, 30.120337], [5.632356, -0.026766, 38.504387], [5.467879, -0.070031, 46.935329], [3.018824, 2.82894, 30.127615], [2.990615, 2.796355, 38.513267], [3.170549, 2.784378, 46.884132], [0.046436, 0.022606, 23.852362], [0.072763, -0.017722, 32.227168], [0.077048, -0.026254, 40.633499], [2.925783, 2.844238, 23.831095], [2.898763, 2.808278, 32.227168], [2.895863, 2.798161, 40.612059], [2.791971, 2.79788, -0.089147], [0.083777, -0.017073, 28.038394], [0.073314, -0.024811, 36.418296], [0.059253, -0.029683, 44.865991], [2.888524, 2.804257, 28.032594], [2.899314, 2.801189, 36.418296], [2.916298, 2.793126, 44.792061], [2.866452, -0.030048, 25.971135], [2.87918, -0.021704, 34.32822], [2.865363, -0.014951, 42.723862], [0.101233, 2.80229, 25.97272], [0.092756, 2.805223, 34.328211], [0.106333, 2.815958, 42.725356], [2.868138, 0.157435, 21.691391], [2.933614, -0.033855, 30.133907], [2.919447, -0.027918, 38.508372], [2.908242, -0.054053, 46.911825], [0.042061, 2.797133, 30.132052], [5.705871, 2.797155, 38.508381], [5.719442, 2.802461, 46.914358]]}}, "run_times": ["r²SCAN relaxation of a strained layer in the DFT code, 4 runs (20 atoms): 51 to 98 s each on 16 vCPUs (AMD EPYC, Intel Xeon).", "r²SCAN bands and permittivity of a strained layer in the DFT code, 2 runs (20 atoms): 159 to 190 s each on 16 vCPUs (AMD EPYC, Intel Xeon).", "r²SCAN, HSE06, dielectric-dependent hybrid and spin–orbit levels of a strained layer in the DFT code, 2 runs (20 atoms): 391 to 448 s each on 16 vCPUs (Intel Xeon).", "r²SCAN relaxation of the superlattice (120 atoms): 300 s on 16 vCPUs (Intel Xeon)."]}